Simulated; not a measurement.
{"formula": "MgIrPdZn", "space_group": "F-43m", "property": "relaxed structure and formation energy", "method": {"name": "r²SCAN", "program": "our DFT code", "known_error": "On alloys and other crystals with few anions or none in our tests, it missed measured formation enthalpies by 0.05 eV per atom and volumes by 1.5% on average. Its competing phases and elements may have used any of our builds. Put on one zero, their energies agreed within 0.13 meV per atom in nine of ten, but about one magnetic run in fifty ended in another state."}, "notes": ["A learned potential took the relaxation's first steps, and DFT finished it. No distortion of lower symmetry was looked for, except any that an order of spins or orbitals brings, so the crystal may be unstable against one.", "The values with spin–orbit coupling rest on a further run, with no atom moved. All the others leave it out. In our tests on six compounds, our DFT code and VASP differed by 0.01 eV per atom on average in the coupling's effect on the formation energy.", "The hull is built from a list of measured and predicted phases of these elements, in the same method. Most of those were relaxed by a learned potential and then loosely by DFT, which in a few left the potential's cell as it was.", "In our tests the cohesive energies of 22 transition metals missed by 0.4 eV per atom on average, and a compound carries its elements' errors in proportion.", "The states at the Fermi level are averaged over about 0.1 eV.", "Our list of phases has no other structure of this formula, so none was compared."], "structure": {"cell": {"a": 6.111}, "sites": [["Mg", "4a", 0, 0, 0], ["Ir", "4c", 0.25, 0.25, 0.25], ["Pd", "4d", 0.75, 0.75, 0.75], ["Zn", "4b", 0.5, 0.5, 0.5]], "relaxed_in": "r²SCAN", "before_relaxation": {"source": "a calculated one from the Alexandria database", "space_group": "F-43m", "cell": {"a": 6.177}, "sites": [["Mg", "4a", 0, 0, 0], ["Ir", "4c", 0.25, 0.25, 0.25], ["Pd", "4d", 0.75, 0.75, 0.75], ["Zn", "4b", 0.5, 0.5, 0.5]]}}, "values": {"formation_energy_eV_per_atom": -0.46, "energy_above_hull_meV_per_atom": 50, "cohesive_energy_eV_per_atom": 4.06, "band_gap_eV": 0.0, "states_at_fermi_level_per_eV_per_atom": 0.32, "unenhanced_sommerfeld_coefficient_mJ_per_K2_per_mol_of_atoms": 0.76, "density_g_per_cm3": 11.3, "volume_Å3_per_atom": 14.27, "magnetic_order": "none", "formation_energy_with_spin_orbit_eV_per_atom": -0.445, "band_gap_with_spin_orbit_eV": 0.0, "states_at_fermi_level_with_spin_orbit_per_eV_per_atom": 0.33, "dimensions_of_bonding": 3, "is_polar": false, "nearest_neighbours_Å": {"Mg–Ir": 2.65, "Pd–Zn": 2.65}, "neighbours": {"Mg": "4 Ir at 2.65 Å, 4 Pd at 2.65 Å and 6 Zn at 3.06 Å", "Ir": "4 Mg at 2.65 Å, 4 Zn at 2.65 Å and 6 Pd at 3.06 Å", "Pd": "4 Zn at 2.65 Å, 4 Mg at 2.65 Å and 6 Ir at 3.06 Å", "Zn": "4 Pd at 2.65 Å, 4 Ir at 2.65 Å and 6 Mg at 3.06 Å"}, "lowest_mixture_of_other_formulas": [{"formula": "MgPd2Zn", "space_group": "P4/mmm", "share_of_atoms": 0.483, "formation_energy_eV_per_atom": -0.67, "structure_is_from": "OQMD"}, {"formula": "Mg2Ir3", "space_group": "C2/m", "share_of_atoms": 0.323, "formation_energy_eV_per_atom": -0.377, "structure_is_from": "the Materials Project"}, {"formula": "Ir4Zn9", "space_group": "I4/mmm", "share_of_atoms": 0.168, "formation_energy_eV_per_atom": -0.305, "structure_is_from": "our own calculations"}, {"formula": "IrPd2Zn3", "space_group": "Cmmm", "share_of_atoms": 0.026, "formation_energy_eV_per_atom": -0.497, "structure_is_from": "our own calculations"}], "energy_above_that_mixture_meV_per_atom": 50}, "notes_on_the_results": {"notes": ["The formation energy is relative to hcp Mg, fcc Ir, fcc Pd (ferromagnetic in r²SCAN, unlike the real metal; the moments lower that metal by about 10 meV per Pd atom) and hcp Zn.", "No lower state came from starting with parallel spins."]}, "run_times": {"relaxation_and_ground_state": ["The learned potential PET-MAD, first guess at the structure, which DFT may not use (4 atoms): 10 s on 4 vCPUs (AMD EPYC).", "Our DFT code, r²SCAN single point, 4 runs (4 atoms): from 6 s (8×8×8 k-mesh, light settings) to 8 s (8×8×8 k-mesh, spin-polarised, light settings) on 4 vCPUs (Intel Xeon), summing to 29 s.", "Our DFT code, r²SCAN relaxation, 2 runs (4 atoms): 10 s (9×9×9 k-mesh, 5 steps) and 16 s (15×15×15 k-mesh, 4 steps) on 4 vCPUs (Intel Xeon).", "Our DFT code, r²SCAN single point with band energies (4 atoms, 9×9×9 k-mesh, bands at 132 k-points): 13 s on 4 vCPUs (Intel Xeon).", "Our DFT code, r²SCAN single point with density of states (4 atoms, 13×13×13 k-mesh): 13 s on 4 vCPUs (Intel Xeon).", "Our DFT code, r²SCAN+SOC single point with density of states (4 atoms, 13×13×13 k-mesh): 12 s on 16 vCPUs (Intel Xeon).", "Together these used 9.3 vCPU-minutes."]}}